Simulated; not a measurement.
{"formula": "MgAu7", "space_group": "Fm-3m", "property": "relaxed structure and formation energy", "method": {"name": "r²SCAN", "program": "dft", "known_error": "On alloys and other crystals with few anions or none in our tests, it missed measured formation enthalpies by 0.05 eV per atom and volumes by 1.5% on average. Its competing phases and elements may have used any of our builds. Put on one zero, their energies agreed within 0.13 meV per atom in nine of ten, but about one magnetic run in fifty ended in another state."}, "notes": ["A learned potential took the relaxation's first steps, and DFT finished it. No distortion of lower symmetry was looked for, except any that an order of spins or orbitals brings, so the crystal may be unstable against one.", "The values with spin–orbit coupling rest on a further run, with no atom moved. All the others leave it out.", "The hull is built from a list of measured and predicted phases of these elements, in the same method. Most of those were relaxed by a learned potential and then loosely by DFT, which in a few left the potential's cell as it was.", "In our tests the cohesive energies of 22 transition metals missed by 0.4 eV per atom on average, and a compound carries its elements' errors in proportion.", "The states at the Fermi level are averaged over about 0.1 eV.", "A label such as Au1 counts that element's sites, in the structure's order.", "The formation energy is relative to hcp Mg and fcc Au."], "values": {"formation_energy_eV_per_atom": -0.18, "energy_above_hull_meV_per_atom": 31, "cohesive_energy_eV_per_atom": 3.39, "band_gap_eV": 0.0, "states_at_fermi_level_per_eV_per_atom": 0.32, "unenhanced_sommerfeld_coefficient_mJ_per_K2_per_mol_of_atoms": 0.76, "density_g_per_cm3": 16.69, "volume_Å3_per_atom": 17.45, "magnetic_order": "none", "formation_energy_with_spin_orbit_eV_per_atom": -0.183, "band_gap_with_spin_orbit_eV": 0.0, "states_at_fermi_level_with_spin_orbit_per_eV_per_atom": 0.33, "dimensions_of_bonding": 3, "is_polar": false, "nearest_neighbours_Å": {"Au–Au": 2.91, "Mg–Au": 2.91}, "neighbours": {"Mg": "12 Au at 2.91 Å [cuboctahedron]", "Au1": "12 Au at 2.91 Å [cuboctahedron]", "Au2": "2 Mg at 2.91 Å and 10 Au at 2.91 Å [cuboctahedron]"}, "lowest_mixture_of_other_formulas": [{"formula": "MgAu10", "space_group": "C2/m", "share_of_atoms": 0.625, "formation_energy_eV_per_atom": -0.155, "structure_is_by_analogy": true}, {"formula": "Mg2Au9", "space_group": "C2/m", "share_of_atoms": 0.375, "formation_energy_eV_per_atom": -0.304, "structure_is_by_analogy": true}], "energy_above_that_mixture_meV_per_atom": 31}, "structure": {"cell": {"a": 8.235}, "sites": [["Mg", "4a", 0, 0, 0], ["Au", "4b", 0.5, 0.5, 0.5], ["Au", "24d", 0, 0.25, 0.25]], "relaxed_in": "r²SCAN", "before_relaxation": {"source": "a calculated one from the Alexandria database", "space_group": "Fm-3m", "cell": {"a": 8.319}, "sites": [["Mg", "4a", 0, 0, 0], ["Au", "4b", 0.5, 0.5, 0.5], ["Au", "24d", 0, 0.25, 0.25]]}}, "notes_on_the_results": {"notes": ["Another structure of this formula, one built by analogy with a form of MnAu₇, in space group I4/mmm, lies 28 meV per atom below the crystal. That structure has a formation energy of −0.208 eV per atom and 17.4 Å³ per atom, and is listed with 8 atoms in its primitive cell. On its own mesh of k-points, that structure's gap is zero in r²SCAN.", "The relaxed crystal is itself among the listed phases, one from Alexandria.", "No lower state came from starting with parallel spins."]}, "run_times": {"relaxation_and_ground_state": ["The learned potential PET-MAD, first guess at the structure, which DFT may not use (8 atoms): 19 s on 4 vCPUs (AMD EPYC).", "r²SCAN single point, 5 runs (8 atoms): from 4 s (4×4×4 k-mesh, spin-polarised) to 13 s (9×9×9 k-mesh) on 4 vCPUs (Intel Xeon), summing to 42 s.", "r²SCAN relaxation (8 atoms, 7×7×7 k-mesh, 5 steps): 9 s on 4 vCPUs (Intel Xeon 6975P-C).", "r²SCAN single point with band energies (8 atoms, 7×7×7 k-mesh, bands at 68 k-points): 7 s on 4 vCPUs (Intel Xeon 6975P-C).", "r²SCAN single point with density of states (8 atoms, 5×5×5 k-mesh, 10×10×10 k-mesh for the density of states): 7 s on 4 vCPUs (Intel Xeon 6975P-C).", "r²SCAN+SOC single point with density of states (8 atoms, 5×5×5 k-mesh, 10×10×10 k-mesh for the density of states): 37 s on 4 vCPUs (Intel Xeon Platinum 8259CL).", "Together these used 8.1 vCPU-minutes."]}}